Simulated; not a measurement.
{"formula": "BaFeSi4O10", "space_group": "P4/ncc", "property": "relaxed structure and ground state", "method": {"name": "MS2", "program": "VASP 6.6.1", "in_general": "The crystal is relaxed with density functional theory in VASP, a plane-wave PAW code, using MS2, a meta-GGA functional, with spin. DFT starts from a learned potential's guess (PET-MAD or PET-OMat) where that lies near the starting structure, and from the starting structure too where the guess goes far. A few collinear magnetic orders are tried wherever a moment survives, and the relaxation keeps the starting symmetry unless such an order lowers it. All this is at 0 K, for perfectly ordered crystals, without zero-point energy, spin–orbit coupling, a Hubbard U or long-range dispersion forces. VASP gives the energies, forces and stresses, and our own optimiser moves the atoms and the cell, with the stress corrected for the finite cutoff. In our tests, runs on one structure settled in states up to 0.17 eV per atom apart, and volumes were up to 8% too small."}, "caution": "Some of these results are doubtful; see the notes after them.", "values": {"volume_Å3_per_atom": 14.38, "density_g_per_cm3": 3.36, "formation_energy_eV_per_atom": -2.686, "band_gap_eV": 2.09, "least_direct_gap_eV": 2.3, "magnetic_order": "ferromagnetic", "net_spin_moment_μB_per_formula_unit": 4.0, "largest_atomic_spin_moment_μB": 3.33}, "structure": {"origin_choice": 2, "cell": {"a": 7.519, "c": 16.284}, "sites": [["Ba", "4b", 0.75, 0.25, 0], ["Fe", "4c", 0.25, 0.25, 0.0933], ["Si", "16g", 0.0161, 0.0671, 0.345], ["O", "8f", 0.5302, 0.4698, 0.25], ["O", "16g", 0.002, 0.2193, 0.8629], ["O", "16g", 0.0228, 0.116, 0.091]], "relaxed_in": "MS2", "starting_structure": "a measured one from the Crystallography Open Database", "before_relaxation": {"space_group": "P4/ncc", "origin_choice": 2, "cell": {"a": 7.516, "c": 16.077}, "sites": [["Ba", "4b", 0.75, 0.25, 0], ["Fe", "4c", 0.25, 0.25, 0.092], ["Si", "16g", 0.0191, 0.0646, 0.3452], ["O", "8f", 0.5258, 0.4742, 0.25], ["O", "16g", 0.0025, 0.2223, 0.8623], ["O", "16g", 0.0254, 0.1085, 0.09]]}}, "measured": ["Measured at an unlisted temperature: a = 7.516 Å and c = 16.077 Å (Hazen and Burnham, American Mineralogist 59, 1166, 1974; COD 9000418). The relaxed volume is 1.4% larger. In the measured cell, the relaxed fractional coordinates put every atom within 0.07 Å of its measured place."], "notes_on_the_results": {"notes": ["Relaxed BaFeSi₄O₁₀: space group P4/ncc, 64 atoms in the primitive cell, 14.38 Å³ per atom, 3.36 g/cm³", "Neighbours: Ba has 8 O (4 at 2.72 and 4 at 2.94 Å) [4 more O at 3.56 Å]. Fe has 4 O at 1.98 Å [FeO₄ square]. Si has 4 O at 1.59 to 1.64 Å [SiO₄ tetrahedron, angles 105 to 115°]. O1 has 2 Si at 1.61 Å (176° apart). O2 has 2 Si at 1.63 and 1.64 Å (150° apart) and 1 Ba at 2.94 Å. O3 has 1 Si at 1.59 Å, 1 Fe at 1.98 Å (Si–O–Fe 132°) and 1 Ba at 2.72 Å. The shortest Si–Si distance is 3.16 Å, Fe–Si 3.27 Å and Ba–Si 3.50 Å.", "Formation energy: −2.686 eV per atom, from bcc Ba (space group Im-3m), ferromagnetic bcc Fe (space group Im-3m), Si (space group Fd-3m) and O₂ molecules.", "Magnetism: undecided, since a doubled cell would be over our limit of 80 atoms, and so no order that alternates from cell to cell was tried. The results here are for the lowest order that was found without doubling the cell, which is ferromagnetic, with a net moment of 4.00 μB per formula unit (μ₀M = 0.203 T). There too, the lowest states are too close to rank with confidence. The moments within atomic spheres, whose radii are about 0.4 of each atom's shortest bond and so grow with it, are Fe 3.33, O3 0.05 μB.", "This is the lowest state found from five collinear starts. On the structure relaxed from parallel spins, rougher runs with fewer k-points give the states these energies in meV per Fe, by the share of Fe–Fe pairs that are opposed: none at 6.12 Å and all at 7.37 Å, 0.0; parallel, 0; all at 6.12 Å and all at 7.37 Å, 0.0; all at 6.12 Å and none at 7.37 Å, +0.1. With the full k-points, and relaxed only where that promised a gain, the best other state lies within 0.1 meV per Fe of it. The list leaves out the state without moments, which lies at +1693.", "Band gap (MS2): 2.09 eV, from the top of the valence bands at Γ in the majority spin to the bottom of the conduction bands at X in the other. The least direct gap within one spin is 2.30 eV, at Γ."]}, "run_times": {"this_calculation": ["The learned potential PET-OMat, first guess at the structure, which DFT may not use (64 atoms): 10 s on 4 vCPUs (AMD EPYC).", "VASP, MS2 single point, 8 runs (64 atoms): from 9.9 min (8 k-points, light settings) to 56 min (32 k-points, spin-polarised) on 16 vCPUs, summing to 3.3 h.", "The learned potential PET-OMat, finite-difference Hessian to precondition DFT's relaxation (64 atoms): 13 s on 4 vCPUs (AMD EPYC).", "VASP, MS2 relaxation (64 atoms, 8 k-points, spin-polarised, 6 steps): 1.8 h on 32 vCPUs (Intel Xeon).", "VASP, MS2 single point with band energies (64 atoms, 32 k-points, bands at 29 k-points, spin-polarised): 1.7 h on 32 vCPUs (Intel Xeon).", "Together these used 165 vCPU-hours."]}}